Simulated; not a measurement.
{"formula": "Sc3WFe8", "space_group": "R3m", "property": "electric field gradients and quadrupole couplings", "method": {"name": "r²SCAN", "program": "dft", "known_error": "In our tests on 74 crystals, none a known magnet or with a U, 83 quadrupole couplings lay typically 10% from the measured ones, but small ones can be far off, and in four salts with nearly degenerate d orbitals Fe's Mössbauer splittings were mostly 1.6 to 3 times too large."}, "notes": ["The gradients are for atoms at rest. Vzz is the tensor's principal value of largest size. A coupling is the size of eQVzz/h, for the isotope's tabulated quadrupole moment Q (Stone, IAEA, INDC(NDS)-0833, 2021). A site's number counts its element's sites in the structure's order.", "Spin–orbit coupling is left out, which can move the gradients at and beside W. In our tests it moved some heavy elements' by next to nothing, and Bi's in Bi₂Se₃ by over half.", "We haven't compared a gradient at W with measurement, so the known error doesn't cover it.", "The gradients are those of the magnetic state, whose order, uneven filling of the orbitals or slight distortion can give a site a gradient or an asymmetry that the structure's symmetry forbids. Where it makes a site's atoms differ, the largest is given. An NQR line leaves out the hyperfine field of that order, which would split it.", "The remaining notes are on the crystal's structure and ground state.", "r²SCAN puts the magnetic metals Cr, Fe and Co too low in energy beside many of their compounds, so one that has been made can seem unstable, most of all where that element is among its competing phases.", "The magnetic orders were compared without spin–orbit coupling, which is strong on W, and can change which is lowest.", "r²SCAN can give a metal moments that are too large, or that the real one lacks, and can choose the wrong order."], "caution": "Some of these results are doubtful; see the notes after them.", "structure": {"cell": {"a": 4.922, "c": 24.1}, "sites": [["Sc", "3a", 0, 0, 0], ["Sc", "3a", 0, 0, 0.1255], ["Sc", "3a", 0, 0, 0.5012], ["W", "3a", 0, 0, 0.6252], ["Fe", "3a", 0, 0, 0.3126], ["Fe", "3a", 0, 0, 0.8129], ["Fe", "9b", 0.1657, 0.8343, 0.898], ["Fe", "9b", 0.1674, 0.8326, 0.3942]], "relaxed_in": "r²SCAN", "starting_structure": "a calculated one from the Alexandria database"}, "values": {"sites": {"Sc1": {"Vzz_1e21_V_per_m2": 0.93, "asymmetry": 0.0, "Vzz_axis": "along c (towards a neighbouring Sc)", "isotope": "45Sc", "quadrupole_coupling_size_MHz": 4.92, "highest_NQR_line_MHz": 1.05}, "Sc2": {"Vzz_1e21_V_per_m2": 0.11, "asymmetry": 0.0, "Vzz_axis": "along c (towards a neighbouring Sc)", "isotope": "45Sc", "quadrupole_coupling_size_MHz": 0.581, "highest_NQR_line_MHz": 0.124}, "Sc3": {"Vzz_1e21_V_per_m2": -0.95, "asymmetry": 0.0, "Vzz_axis": "along c (towards a neighbouring W)", "isotope": "45Sc", "quadrupole_coupling_size_MHz": 5.05, "highest_NQR_line_MHz": 1.08}, "W": {"Vzz_1e21_V_per_m2": -3.81, "asymmetry": 0.0}, "Fe1": {"Vzz_1e21_V_per_m2": -7.14, "asymmetry": 0.0}, "Fe2": {"Vzz_1e21_V_per_m2": -5.91, "asymmetry": 0.0}, "Fe3": {"Vzz_1e21_V_per_m2": -6.09, "asymmetry": 0.12}, "Fe4": {"Vzz_1e21_V_per_m2": -6.45, "asymmetry": 0.07}}}, "ground_state": {"method": "r²SCAN", "program": "dft", "energy_above_hull_meV_per_atom": 61, "magnetic_order": "ferrimagnetic"}, "notes_on_the_results": {"notes": ["At W, Fe1, Fe2, Fe3 and Fe4, a coarser mesh of k-points may change the gradient by up to a quarter, or by 0.04 × 10²¹ V/m² where it is small."]}, "run_times": {"this_property": ["r²SCAN single point with electric field gradients, 2 runs (12 atoms, spin-polarised): 46 s (500 k-points) and 89 s (1,323 k-points) on 16 vCPUs (AMD EPYC)."]}}